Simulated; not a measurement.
{"formula": "CsSbCl4", "space_group": "C2/m", "property": "spin–orbit splittings at the band edges", "method": {"name": "r²SCAN with spin–orbit coupling", "program": "dft", "known_error": "In our tests on 11 semiconductors with no atom heavier than tellurium, r²SCAN's split-off energies were typically 5% under the measured ones (in Carrier and Wei, arXiv:cond-mat/0403409), while its gaps are usually too narrow, and its spin splittings have had only one test against measurement (Sakano et al., arXiv:1205.3005)."}, "notes": ["The bands, and so the gap, were made self-consistent with spin–orbit coupling, with no atom moved.", "The crystal has an inversion, which with time reversal keeps every level twofold, so no band's spins are split.", "Coordinates of k are in the reciprocal axes of the conventional cell.", "The remaining notes are on the crystal's structure and ground state.", "The gap of a halide in r²SCAN+rVV10 is typically 25 to 35% too narrow, by our tests.", "With spin–orbit coupling a gap in r²SCAN+rVV10 is usually too narrow, so it needn't be nearer the real one than the gap without."], "structure": {"cell": {"a": 12.369, "b": 7.308, "c": 8.882, "beta": 115.18}, "sites": [["Cs", "4i", 0.1146, 0, 0.3674], ["Sb", "4i", 0.3856, 0, 0.1093], ["Cl", "4g", 0, 0.2398, 0], ["Cl", "4i", 0.4238, 0, 0.6488], ["Cl", "8j", 0.1775, 0.2454, 0.7525]], "relaxed_in": "r²SCAN+rVV10", "starting_structure": "a calculated one from the Alexandria database"}, "values": {"r²SCAN_gap_without_the_coupling_eV": 3.81, "r²SCAN_gap_with_the_coupling_eV": 3.65, "valence_top_at": "near k = (0, 0.47, 0.04)", "conduction_bottom_at": "near k = (0, 0.01, 0.47)", "valence_spin_splitting_meV": 0, "valence_spin_splitting_coefficient_α_eV_Å": 0, "conduction_spin_splitting_meV": 0, "conduction_spin_splitting_coefficient_α_eV_Å": 0}, "ground_state": {"method": "r²SCAN+rVV10", "program": "dft", "energy_above_hull_meV_per_atom": 8, "magnetic_order": "none"}, "notes_on_the_results": {"notes": ["Without the coupling, neither edge is a threefold level that lies clear of the other bands, so no split-off energy is given."]}, "run_times": {"this_property": ["r²SCAN single point, 2 runs (12 atoms): 8 s (24 k-points) and 27 s (120 k-points) on 4 vCPUs (Intel Xeon).", "r²SCAN single point with band energies (12 atoms, 24 k-points, bands at 63 k-points): 12 s on 16 vCPUs (Intel Xeon).", "r²SCAN single point with band energies, 2 runs (12 atoms, 24 k-points): 11 s (bands at 15 k-points) and 17 s (bands at 43 k-points) on 4 vCPUs (Intel Xeon).", "r²SCAN+SOC single point with band energies (12 atoms, 24 k-points, with a search for the band edges over many further k-points): 8 s on 16 vCPUs (AMD EPYC).", "Together these used 9.5 vCPU-minutes."]}}